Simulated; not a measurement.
{"material": "amorphous SiO₂/largely crystalline HfO₂ with an oxide layer of 50% Tc and 50% Yb", "family": "dipole layers between amorphous silica and largely crystalline hafnia", "design": {"dopant": "Tc", "codopant": "Yb", "share": 50}, "added_cations_1e14_per_cm2": {"Tc": 3.63, "Yb": 3.63}, "method": "Learned potentials made this structure. NEP89 quenched the two films, and PET-MAD relaxed them, and then, with every mass set to 25 u, melted the middle of the stack at 5000 K, held it at 3200 K for 4.5 ps, cooled it to 1400 K in 9 ps and then to 100 K, and relaxed it. r²SCAN in VASP at 420 eV (PAW, Γ point, dipole correction) then relaxed it for up to 12 steps, towards 0.12 eV/Å. Atoms tagged 0 stayed where the potentials put them, and those tagged 2 moved as one body. A threshold shift is the vacuum step of a blank, which is the same stack with a layer of HfO₂, less this stack's. The learned potential is poor for open 4f shells, so it melted Lu in place of Yb, and only the DFT relaxation tells the two apart. There Yb is trivalent, with its 4f electrons held in the core, so their levels are left out of the gap. In trials with Tc alone, no chain of bonds joined the silica to the hafnia in 8 of 11 cells. The shift of such a cell is that of two separate faces with the oxide between them, and not of a bonded gate stack. Our DFT code has no PAW file of Eu, Gd or Yb with 4f in the core, so VASP calculated these cells. The undoped ones are our DFT code's.", "check_against_measurements": "This method missed its check: for six elements, differences between mean shifts were 0.32 V off, where 0.25 was allowed and predicting no change gives 0.44. That supports a large change's direction, and not its size. The other quantities are unchecked. No measured shift was compared for Tc. No measured shift was compared for Yb.", "limits": "There is no silicon channel, gate metal or fixed charge, and the layer was put at the interface by hand. The potentials have no explicit long-range electrostatics. PET-MAD's energies favour large dipoles more than r²SCAN's do, so it probably exaggerates differences between layers. The slab's free faces can set its gap. The melt's height is fixed by an assumed volume for each oxide, which the added thickness mostly repeats.", "note": "This is one small glass. Its step scatters from glass to glass by 0.6 to 1.2 V, depending on the layer, so only the mean of many is a prediction. A state's shares are of its weight inside VASP's PAW spheres, and another division would give other shares.", "zero_of_the_shifts": "The blank only adds HfO₂ to HfO₂, which should shift nothing, yet its vacuum step lies 0.26 ± 0.05 V from that of the stack with no layer, for an unknown cause. So the zero of these shifts is unsure by about that much, and those from the blank were mostly more negative than the measured ones.", "left_out_of_the_mean_because": "the gap was under 0.2 eV", "r2SCAN": {"vacuum_step_hafnia_less_silica_eV": -2.93, "slab_gap_eV": 0.057, "highest_filled_state_shares": {"Si": 0.01, "O": 0.97, "Hf": 0.0, "Yb": 0.02, "Tc": 0.0}, "lowest_empty_state_shares": {"Si": 0.0, "O": 0.32, "Hf": 0.06, "Yb": 0.0, "Tc": 0.62}, "threshold_shift_V": 0.848, "largest_force_left_eV_per_angstrom": 1.928, "dopants": {"Tc": {"effective_coordination_number": 4.02, "oxygen_bond_angstrom": 1.732, "share_of_its_oxygens_on_Si": 0.0, "share_of_its_oxygens_on_Hf": 0.47}, "Yb": {"effective_coordination_number": 4.31, "oxygen_bond_angstrom": 2.163, "share_of_its_oxygens_on_Si": 0.44, "share_of_its_oxygens_on_Hf": 0.31}}, "Si_O_Si_bridges": 44, "oxygens_on_one_Si": 8, "O_O_bonds": 0}, "structure_from_the_learned_potentials": {"cell_angstrom": [10.5, 10.5, 31.0], "elements": "Si Si Si O O Si O Si O O O O O Si O Si O Si O O O Si O O Si O O O O O Si Si Si O Si Si O Si O O O O Si O Si O O O O O Si Si O O O Si Si O O O Si O O Si O O O O O O O O Hf O O O Hf O O O O O O O O O O O Hf Hf O O O O Hf O Hf Hf Hf Hf Hf O O O O Hf O Hf O Hf Hf O O O O Hf O O Hf O Hf Hf Hf O O Hf Hf O Hf Hf O O O O Hf O O O O O O O O O Yb O Yb O O O O Tc O O O Tc O Yb O O O O O O O Yb O O Tc O O Tc", "tags": "1000001001111010101000100000111111001100000110100011111111101111011010001222122122122221111112211121212112121222112111222112211122122121112212211111111111111111111111111111", "positions_angstrom": [[4.301, 6.263, 12.046], [4.351, 6.326, 8.98], [2.448, 8.462, 8.131], [2.838, 4.144, 6.291], [7.627, 9.33, 5.433], [5.653, 1.527, 7.88], [4.989, 0.892, 9.223], [7.677, 0.293, 6.128], [6.146, 0.677, 6.561], [1.061, 4.212, 13.259], [5.889, 6.034, 12.134], [3.855, 6.384, 10.502], [4.09, 7.694, 12.811], [7.079, 5.138, 6.233], [7.998, 9.352, 11.75], [1.261, 4.443, 6.541], [2.018, 3.865, 10.715], [0.442, 7.311, 6.482], [4.682, 9.45, 10.94], [1.574, 8.473, 6.748], [0.241, 3.421, 5.74], [9.214, 2.897, 6.056], [8.408, 6.787, 12.43], [8.537, 1.519, 5.397], [8.112, 7.9, 6.063], [5.745, 7.101, 8.822], [7.882, 7.853, 7.684], [10.353, 6.924, 7.932], [9.948, 3.856, 10.315], [7.244, 1.366, 12.718], [0.251, 7.347, 9.459], [9.082, 8.141, 11.828], [7.416, 5.743, 11.684], [0.827, 6.057, 10.2], [7.291, 6.694, 8.673], [4.309, 4.074, 6.97], [6.007, 9.6, 13.332], [7.483, 10.278, 12.978], [3.362, 9.729, 8.479], [4.557, 2.524, 7.282], [8.149, 4.062, 5.672], [8.451, 0.153, 7.545], [8.473, 1.536, 8.414], [9.552, 7.992, 10.293], [3.889, 10.41, 9.872], [7.405, 5.312, 7.825], [1.418, 8.452, 9.378], [3.285, 7.091, 8.045], [7.002, 2.208, 8.484], [9.685, 7.836, 5.629], [4.592, 9.235, 12.567], [10.399, 3.936, 14.373], [7.695, 6.139, 10.132], [9.395, 4.534, 18.039], [9.336, 2.897, 13.678], [10.414, 9.786, 13.839], [2.377, 0.744, 12.386], [8.932, 1.23, 9.904], [10.31, 8.516, 12.81], [4.376, 4.826, 8.404], [2.33, 3.852, 12.317], [7.582, 4.189, 12.125], [2.732, 2.309, 12.688], [0.798, 4.482, 9.792], [0.984, 4.418, 8.161], [2.66, 0.544, 10.762], [3.442, 10.25, 13.121], [9.368, 2.627, 7.654], [8.326, 6.112, 20.462], [7.318, 6.586, 5.499], [1.026, 5.926, 5.903], [5.529, 4.662, 6.044], [1.643, 6.271, 21.597], [3.848, 6.372, 23.781], [6.336, 1.126, 25.54], [3.848, 9.871, 23.782], [6.376, 2.804, 21.227], [6.378, 6.372, 23.583], [1.131, 6.368, 23.604], [0.428, 6.29, 19.952], [6.335, 4.623, 25.537], [3.536, 1.118, 25.6], [7.083, 3.151, 16.112], [8.775, 8.12, 25.603], [1.09, 4.618, 25.56], [6.335, 8.128, 25.533], [9.105, 2.865, 23.788], [8.296, 3.272, 20.691], [7.452, 3.375, 17.956], [1.718, 2.922, 21.544], [1.938, 3.874, 17.951], [5.161, 1.182, 21.811], [2.482, 0.983, 21.847], [6.377, 9.879, 23.579], [2.387, 6.369, 25.183], [0.332, 2.853, 19.863], [0.272, 2.606, 17.61], [9.286, 1.338, 20.253], [10.223, 1.117, 24.083], [1.167, 9.944, 21.399], [7.628, 9.87, 25.168], [2.582, 4.618, 22.084], [1.132, 9.87, 23.602], [4.733, 1.556, 15.262], [1.727, 6.265, 16.446], [2.387, 2.868, 25.183], [5.43, 7.696, 16.994], [10.22, 4.617, 24.086], [5.801, 4.678, 21.737], [7.628, 6.37, 25.17], [2.387, 9.869, 25.184], [9.104, 9.868, 23.786], [4.168, 5.457, 17.599], [3.291, 6.199, 20.265], [6.38, 2.868, 23.58], [6.336, 9.805, 21.483], [8.876, 1.926, 18.275], [7.55, 0.859, 21.051], [7.628, 2.866, 25.169], [3.535, 8.119, 25.6], [4.966, 4.622, 24.064], [3.66, 0.946, 20.135], [9.691, 4.656, 20.157], [1.132, 2.863, 23.601], [3.851, 2.87, 23.784], [9.486, 7.925, 19.998], [6.603, 6.538, 21.459], [6.104, 10.3, 16.841], [4.965, 8.123, 24.062], [4.968, 1.121, 24.063], [4.888, 9.662, 20.07], [1.091, 8.12, 25.56], [8.774, 4.616, 25.601], [3.174, 2.812, 20.2], [10.221, 8.119, 24.085], [0.067, 4.622, 21.958], [10.444, 1.173, 21.928], [2.621, 8.26, 21.34], [1.092, 1.121, 25.56], [8.778, 1.116, 25.602], [3.193, 8.19, 18.537], [9.105, 6.369, 23.791], [3.534, 4.621, 25.598], [7.737, 8.398, 21.278], [8.934, 2.552, 11.458], [0.509, 9.377, 15.261], [10.022, 6.211, 16.692], [7.696, 8.192, 18.667], [0.427, 3.223, 15.747], [6.807, 5.409, 18.1], [6.092, 2.735, 19.272], [4.582, 0.472, 16.558], [3.385, 9.753, 16.249], [4.037, 1.269, 18.014], [3.501, 4.968, 12.638], [2.793, 4.909, 16.824], [9.963, 9.929, 20.059], [1.286, 9.386, 17.217], [5.207, 8.016, 21.987], [8.809, 10.275, 13.991], [10.29, 7.977, 18.053], [3.288, 4.088, 15.449], [0.867, 0.395, 12.968], [5.568, 7.076, 19.71], [9.691, 5.29, 14.862], [7.277, 3.031, 14.032], [0.082, 8.087, 21.847], [2.106, 10.283, 19.645], [3.918, 7.827, 20.006], [0.884, 0.854, 17.474], [7.967, 7.014, 16.293], [6.86, 7.098, 17.611]]}, "structure_after_r2SCAN": {"cell_angstrom": [10.5, 10.5, 31.0], "elements": "Si Si Si O O Si O Si O O O O O Si O Si O Si O O O Si O O Si O O O O O Si Si Si O Si Si O Si O O O O Si O Si O O O O O Si Si O O O Si Si O O O Si O O Si O O O O O O O O Hf O O O Hf O O O O O O O O O O O Hf Hf O O O O Hf O Hf Hf Hf Hf Hf O O O O Hf O Hf O Hf Hf O O O O Hf O O Hf O Hf Hf Hf O O Hf Hf O Hf Hf O O O O Hf O O O O O O O O O Yb O Yb O O O O Tc O O O Tc O Yb O O O O O O O Yb O O Tc O O Tc", "tags": "1000001001111010101000100000111111001100000110100011111111101111011010001222122122122221111112211121212112121222112111222112211122122121112212211111111111111111111111111111", "positions_angstrom": [[4.329, 6.288, 12.044], [4.351, 6.326, 8.98], [2.448, 8.462, 8.131], [2.838, 4.144, 6.291], [7.627, 9.33, 5.433], [5.653, 1.527, 7.88], [4.995, 0.907, 9.23], [7.677, 0.293, 6.128], [6.146, 0.677, 6.561], [0.999, 4.206, 12.926], [5.911, 6.039, 12.167], [3.881, 6.416, 10.509], [4.139, 7.719, 12.819], [7.079, 5.138, 6.233], [8.035, 9.343, 11.781], [1.261, 4.443, 6.541], [2.159, 3.854, 10.57], [0.442, 7.311, 6.482], [4.717, 9.472, 10.941], [1.574, 8.473, 6.748], [0.241, 3.421, 5.74], [9.214, 2.897, 6.056], [8.436, 6.781, 12.424], [8.537, 1.519, 5.397], [8.112, 7.9, 6.063], [5.745, 7.101, 8.822], [7.882, 7.853, 7.684], [10.353, 6.924, 7.932], [10.05, 3.745, 10.305], [7.304, 1.354, 12.686], [0.261, 7.324, 9.457], [9.122, 8.134, 11.826], [7.422, 5.759, 11.663], [0.778, 6.019, 10.228], [7.291, 6.694, 8.673], [4.309, 4.074, 6.97], [6.051, 9.622, 13.366], [7.535, 10.282, 12.991], [3.362, 9.729, 8.479], [4.557, 2.524, 7.282], [8.149, 4.062, 5.672], [8.451, 0.153, 7.545], [8.473, 1.536, 8.414], [9.58, 8.004, 10.297], [3.903, 10.415, 9.86], [7.405, 5.312, 7.825], [1.454, 8.404, 9.407], [3.285, 7.091, 8.045], [7.002, 2.208, 8.484], [9.685, 7.836, 5.629], [4.644, 9.258, 12.562], [10.439, 4.13, 14.168], [7.717, 6.158, 10.129], [9.804, 4.961, 17.77], [9.252, 3.08, 13.728], [10.468, 9.802, 13.832], [2.429, 0.764, 12.374], [8.925, 1.244, 9.92], [10.338, 8.527, 12.825], [4.376, 4.826, 8.404], [2.395, 3.854, 12.176], [7.568, 4.179, 12.027], [2.797, 2.335, 12.663], [0.853, 4.457, 9.763], [0.984, 4.418, 8.161], [2.667, 0.531, 10.762], [3.512, 10.295, 13.118], [9.368, 2.627, 7.654], [8.756, 6.523, 20.159], [7.318, 6.586, 5.499], [1.026, 5.926, 5.903], [5.529, 4.662, 6.044], [2.067, 6.675, 21.267], [4.323, 6.797, 23.418], [6.81, 1.551, 25.177], [4.323, 10.297, 23.42], [6.81, 3.22, 20.955], [6.853, 6.798, 23.22], [1.606, 6.793, 23.241], [0.845, 6.7, 19.679], [6.809, 5.048, 25.175], [4.011, 1.543, 25.238], [7.338, 3.382, 16.054], [9.25, 8.545, 25.241], [1.565, 5.044, 25.198], [6.81, 8.554, 25.17], [9.58, 3.29, 23.426], [8.688, 3.726, 20.375], [7.82, 3.78, 17.807], [2.154, 3.339, 21.197], [2.264, 4.158, 17.773], [5.59, 1.588, 21.492], [2.925, 1.394, 21.495], [6.852, 10.304, 23.216], [2.862, 6.794, 24.821], [0.708, 3.258, 19.602], [0.579, 3.021, 17.352], [9.7, 1.746, 19.974], [10.697, 1.542, 23.721], [1.599, 10.363, 21.07], [8.103, 10.295, 24.805], [3.024, 5.042, 21.702], [1.607, 10.295, 23.24], [5.26, 1.84, 14.977], [2.093, 6.568, 16.355], [2.862, 3.293, 24.82], [5.734, 7.999, 16.729], [10.694, 5.042, 23.723], [6.191, 5.11, 21.429], [8.103, 6.795, 24.808], [2.862, 10.294, 24.821], [9.579, 10.293, 23.424], [4.508, 5.666, 17.592], [3.709, 6.584, 19.917], [6.854, 3.293, 23.218], [6.755, 10.23, 21.133], [9.222, 2.325, 18.056], [7.952, 1.288, 20.721], [8.102, 3.291, 24.807], [4.01, 8.544, 25.237], [5.441, 5.047, 23.702], [4.097, 1.375, 19.82], [10.137, 5.072, 19.828], [1.607, 3.288, 23.239], [4.325, 3.296, 23.422], [9.872, 8.337, 19.744], [7.054, 6.941, 21.139], [6.328, 10.58, 16.77], [5.44, 8.548, 23.699], [5.442, 1.547, 23.701], [5.292, 10.085, 19.744], [1.566, 8.546, 25.198], [9.249, 5.041, 25.239], [3.578, 3.226, 19.852], [10.696, 8.545, 23.723], [0.53, 5.046, 21.627], [10.898, 1.592, 21.605], [3.056, 8.659, 21.06], [1.566, 1.546, 25.198], [9.252, 1.541, 25.24], [3.592, 8.62, 18.314], [9.58, 6.794, 23.429], [4.009, 5.046, 25.236], [8.134, 8.813, 20.973], [8.936, 2.578, 11.461], [0.576, 9.357, 15.259], [10.381, 6.679, 16.275], [8.046, 8.65, 18.421], [0.691, 3.551, 15.516], [7.253, 5.882, 17.72], [6.415, 3.154, 19.052], [4.883, 0.826, 16.329], [3.645, 10.181, 16.04], [4.434, 1.79, 17.7], [3.511, 4.988, 12.607], [3.158, 5.212, 16.714], [10.363, 10.351, 19.799], [1.55, 9.796, 17.118], [5.625, 8.413, 21.627], [8.868, 10.292, 14.01], [10.628, 8.339, 17.891], [3.663, 4.372, 15.364], [0.929, 0.416, 13.01], [6.013, 7.469, 19.399], [9.972, 5.614, 14.603], [7.113, 3.088, 13.93], [0.527, 8.513, 21.528], [2.528, 10.702, 19.33], [4.358, 8.193, 19.753], [1.17, 1.258, 17.23], [8.343, 7.652, 15.971], [7.248, 7.575, 17.302]]}, "run_times": ["melt and quench of 2 cells with the learned potential PET-MAD, 64 runs (172 atoms): 3,918 to 6,129 s each on 4 vCPUs (AMD EPYC).", "r²SCAN relaxation in VASP, 125 runs (172 atoms): 1,512 to 23,569 s each on 16 vCPUs (AMD EPYC, Intel Xeon).", "HSE06 single point in VASP, 4 runs (172 atoms): 1,584 to 2,868 s each on 16 vCPUs (AMD EPYC).", "r²SCAN relaxation in VASP, with no result as it passed its time limit, 2 runs: 24,004 s each on 16 vCPUs (AMD EPYC)."]}